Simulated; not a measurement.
{"material": "amorphous Si₀.₇In₀.₃O₁.₈₅ on 4H-SiC", "family": "amorphous insulators on GaN and silicon carbide", "design": {"channel": "4H-SiC", "host": "Si", "guest": "In", "share": 0.3, "nitrogen": 0}, "what": "band alignment of amorphous Si₀.₇In₀.₃O₁.₈₅ on 4H-SiC(0001)", "method": "The line-up is the mean of 10 stacks in r²SCAN, and the insulator's edges are the median of 6 vibrating cells in dielectric-dependent PBE0. All were quenched with the learned potential PET-MAD. The channel's edges are HSE06's, with spin–orbit coupling. The code is our DFT code, but for the channel's lattice and spin–orbit shift and the permittivity, which are VASP's. The interfaces are abrupt, with no interlayer. A stack has a gap if r²SCAN gives it over 0.3 eV at its one k-point. The others are averaged in, and the barriers are unsound if they are the majority. The optical permittivity is from r²SCAN in VASP.", "check_against_measurements": {"summary": "Barriers for holes were compared with 18 photoemission values from three groups, mostly of simple oxides on GaN. A change of insulator within one group's values was 0.63 eV off, against 1.03 eV for predicting no change, but among the metal oxides alone it was hardly better than predicting no change. Barriers for electrons failed the same check (1.6 eV off, no better than no change), and oxynitrides, the interface's own dipole and the other properties are unchecked.", "properties": {"barrier for holes": {"bar": "missed, with an error in a change of 0.63 eV, where 0.5 was allowed and predicting no change gives 1.03", "least_change_taken_as_resolved": "0.65 eV"}}, "failed": {"barrier for electrons": "an error in a change of 1.63 eV, against a bar of 0.50 and 1.60 for predicting no change"}}, "known_limit": "Against 12 measured cases on GaN and SiC, ten of this method's conduction edges were within about 0.8 eV, as often high as low. MgO's was about 3 eV too low, and that of an oxide of Al and Ti 1.5 eV too high. So a change in the barrier for electrons between insulators was no better than predicting none.", "caveats": ["By our own rule, a cell is partly crystallised if its cations' strongest Bragg peak is over half a perfect crystal's. Glassy ones have 0.15 to 0.4 of it, and some lie between.", "The hybrid's gaps of these glasses can miss those of real films by about 2 eV either way. Silica's is 9.9 eV against a measured 8.9 (Afanas'ev and Stesmans, 2000), and MgO's barriers on GaN are 2.3 eV for holes and 0.1 for electrons, against a measured 1.2 and 2.8 (Supardan and colleagues, 2019)."], "against_photoemission": "This very pair wasn't compared. In the check's SiO₂ on 4H-SiC, the insulator's conduction edge over the channel's valence edge is 0.13 eV above one group's measured value, and the barrier for holes is 0.88 eV above one group's measured value. This design may miss by another amount.", "percent_of_stacks_with_a_gap": 40.0, "channel_gap_ev": 3.137, "values": {"electron_barrier_ev": null, "hole_barrier_ev": null, "insulator_gap_ev": 6.377, "density_g_cm3": 3.319, "optical_permittivity": 2.547}, "standard_errors_of_sampling": {"electron_barrier_ev": 0.192, "hole_barrier_ev": 0.159, "insulator_gap_ev": 0.189, "density_g_cm3": 0.061, "optical_permittivity": 0.027}, "partly_crystallised_but_counted_with_the_rest": {"stacks": "0 of 10", "cells_of_the_glass": "0 of 6"}, "definitions": "The barrier for holes is the channel's valence edge less the insulator's, and that for electrons is the insulator's conduction edge less the channel's. By our own rule, the glass's valence edge passes over one filled level for every 20 anions, which in oxides usually puts it 0.2 to 0.7 eV under the highest, and with nitrogen can put it further. Its conduction edge passes over up to as many empty levels that are spread over fewer than ten atoms.", "notes_on_the_results": {"why_null": "Most of this design's stacks have no gap, so charge can cross their interfaces and pin the line-up. The mean barriers are left null, as are those of each stack with no gap."}, "run_times": ["r²SCAN and HSE06 on the channel's crystal in our DFT code (8 atoms): 8 s on 16 vCPUs (Intel Xeon).", "melt, quench and vibrations of the glass with PET-MAD, 6 runs (114 atoms): 982 to 2,433 s each on 4 vCPUs (AMD EPYC, Intel Xeon).", "r²SCAN relaxation of the glass in our DFT code, 6 runs (114 atoms): 169 to 871 s each on 16 vCPUs (AMD EPYC).", "levels of the glass in our DFT code, once with HSE06 and twice with dielectric-dependent PBE0, 6 runs (114 atoms): 224 to 429 s each on 16 vCPUs (AMD EPYC, Intel Xeon).", "melt and quench of the insulator on the channel with PET-MAD, 10 runs (294 atoms): 911 to 2,021 s each on 16 vCPUs (AMD EPYC, Intel Xeon).", "r²SCAN relaxation of the stack in our DFT code, 10 runs (390 atoms): 237 to 1,287 s each on 16 vCPUs (AMD EPYC, Intel Xeon)."]}